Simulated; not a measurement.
{"formula": "CsAgPuSeS2", "space_group": "P2_1/m", "property": "electric field gradients and quadrupole couplings", "method": {"name": "r²SCAN+rVV10", "program": "dft", "known_error": "In our tests on 74 crystals, none a known magnet or with a U, 83 quadrupole couplings lay typically 10% from the measured ones, but small ones can be far off, and in four salts with nearly degenerate d orbitals Fe's Mössbauer splittings were mostly 1.6 to 3 times too large."}, "notes": ["The gradients are for atoms at rest. Vzz is the tensor's principal value of largest size. A coupling is the size of eQVzz/h, for the isotope's tabulated quadrupole moment Q (Stone, IAEA, INDC(NDS)-0833, 2021). A site's number counts its element's sites in the structure's order.", "Spin–orbit coupling is left out, which can move the gradients at and beside Pu. In our tests it moved some heavy elements' by next to nothing, and Bi's in Bi₂Se₃ by over half.", "The gradients are those of the magnetic state, whose order, uneven filling of the orbitals or slight distortion can give a site a gradient or an asymmetry that the structure's symmetry forbids. Where it makes a site's atoms differ, the largest is given. An NQR line leaves out the hyperfine field of that order, which would split it.", "The remaining notes are on the crystal's structure and ground state.", "A partly filled 5f shell has several states in r²SCAN, and a calculation can end in one that is up to 0.1 eV per atom above the lowest, with another gap and another ranking of the magnetic orders.", "r²SCAN puts the filled 5f levels of plutonium too high and the empty ones too low, which can close a gap, and then makes its magnetic order unreliable.", "The ground state's two gaps alone don't show whether spin–orbit coupling has inverted the bands.", "r²SCAN+rVV10 can give a metal moments that are too large, or that the real one lacks, and can choose the wrong order."], "caution": "Some of these results are doubtful; see the notes after them.", "structure": {"cell": {"a": 8.894, "b": 4.147, "c": 10.085, "beta": 110.59}, "sites": [["Cs", "2e", 0.2235, 0.25, 0.2532], ["Ag", "2e", 0.0735, 0.25, 0.5995], ["Pu", "2e", 0.6783, 0.25, 0.1489], ["Se", "2e", 0.7541, 0.25, 0.4419], ["S", "2e", 0.1304, 0.25, 0.8639], ["S", "2e", 0.5294, 0.25, 0.8638]], "relaxed_in": "r²SCAN+rVV10", "starting_structure": "a calculated one from the Open Quantum Materials Database"}, "values": {"sites": {"Cs": {"Vzz_1e21_V_per_m2": 5.18, "asymmetry": 0.94, "isotope": "133Cs", "quadrupole_coupling_size_MHz": 0.43, "highest_NQR_line_MHz": 0.083}, "Ag": {"Vzz_1e21_V_per_m2": -1.14, "asymmetry": 0.24}, "Pu": {"Vzz_1e21_V_per_m2": null}, "Se": {"Vzz_1e21_V_per_m2": -12.6, "asymmetry": 0.38}, "S1": {"Vzz_1e21_V_per_m2": 4.25, "asymmetry": 0.05, "Vzz_axis": "towards a neighbouring Ag", "isotope": "33S", "quadrupole_coupling_size_MHz": 7.13, "highest_NQR_line_MHz": 3.56}, "S2": {"Vzz_1e21_V_per_m2": -1.38, "asymmetry": 0.38, "Vzz_axis": "at 39° to its shortest bond (to Pu)", "isotope": "33S", "quadrupole_coupling_size_MHz": 2.31, "highest_NQR_line_MHz": 1.18}}}, "ground_state": {"method": "r²SCAN+rVV10", "program": "dft", "energy_above_hull_meV_per_atom": 23, "magnetic_order": "ferromagnetic", "kind_of_order_is_decided_in_this_method": false}, "notes_on_the_results": {"notes": ["In 10²¹ V/m², Vzz comes out as −21.3 (asymmetry 0.92) at Pu. That isn't given as a value, since the f shell may be partly filled, and this calculation can't be relied on for which of its orbitals are filled.", "By Löwdin's projections, S1's p orbital along the axis of Vzz holds 1.52 electrons, and the two across it 1.54 each on average; S2's p orbital along the axis of Vzz holds 1.53 electrons, and the two across it 1.49 each on average. These counts move charge from anions to cations, so they compare only between sites with like neighbours, and to about 0.03 electron. In our tests an imbalance of under 0.2 electron followed the gradient poorly.", "At Cs, Ag and Se, a coarser mesh of k-points may change the gradient by up to a quarter, or by 0.04 × 10²¹ V/m² where it is small.", "Where the asymmetry is near 1, Vzz's sign and axis say little.", "The remaining notes are on the crystal's structure and ground state.", "The ground state's moments on plutonium are the spins alone, without the orbital moments that spin–orbit coupling brings. The real moments on plutonium, and their order, may be quite different, or they may vanish.", "The magnetic order is undecided, since the lowest states are too close to rank with confidence."]}, "run_times": {"this_property": ["r²SCAN+rVV10 single point with electric field gradients, 2 runs (12 atoms, spin-polarised): 77 s (546 k-points) and 1.7 min (270 k-points) on 16 vCPUs (AMD EPYC).", "r²SCAN+rVV10 single point (12 atoms, 280 k-points, spin-polarised): 90 s on 16 vCPUs (AMD EPYC).", "Together these used 71 vCPU-minutes."]}}